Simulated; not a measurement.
{"material": "amorphous Sb₂₅Ag₇Se₆₈", "nominal_atomic_percent": {"Ag": 7.0, "Sb": 25.0, "Se": 68.0}, "how_its_cells_were_made": "The learned potential PET-MAD-S 1.6 cooled 6 melts of about 100 atoms (starting temperature 1000 to 1100 K) at 7.8 to 9 K/ps, under 1 GPa and with its pressure corrected to DFT's, to 45% of their starting temperature, and then to 300 K in a few ps. VASP, in r²SCAN+rVV10 without spin, then relaxed each glass's atoms and volume at 0 K. The melts were cooled under a load, which was chosen to bring six trial glasses near their measured densities. So fast a quench leaves more disorder than a real glass has, and the composition may really crystallise or unmix.", "cells": 6, "density": {"method": "The volume that VASP's r²SCAN+rVV10 gave after the learned potential's quench.", "known_error": "It was about 4% under the measured density in 32 chalcogenide glasses and films.", "g_per_cm3": 5.29}, "thermal_conductivity": {"method": "Calculated by the harmonic theory of Allen and Feldman, in r²SCAN+rVV10 without spin, by our plane-wave PAW DFT code. That relaxed each cell's atoms again at its volume, to 0.003 eV/Å, and found its force constants by perturbation theory, at 420 eV and Γ. They were interpolated to 4×4×4 wavevectors. The long-ranged forces of the Born charges are left out in every cell, where the filled and empty levels at that k-point, which may be a defect's, lie within 0.5 eV, and the levels there are smeared by 0.05 eV. A mode's diffusivity sums its couplings to the others by the heat flux, and we gave that sum's delta function a Gaussian's standard deviation of 0.33 to 0.34 meV, which is four spacings of the lower half of the modes. The modes have Bose–Einstein statistics, and the structure is frozen at every temperature. Anharmonicity, the long free paths of sound waves, any electrons' heat and a film's interfaces are left out.", "known_error": "It usually reads low, and it failed its check on changes. For about 35 chalcogenide glasses and films at room temperature, it gave a median of about 0.75 of the measured value, and 0.6 to 1.15 for eight in ten. Most bulk selenides read about 0.7, as did Ge₂Sb₂Te₅, the best-measured film, while one laboratory's films and two Te-rich glasses mostly read high. It followed the changes among bulk Ge–Ga–Se glasses, but among like tellurides it did worse than assuming none. Other temperatures are unchecked, and many such glasses soften or crystallise below 600 K.", "numerical_tests": "In tests on about ten chalcogenide cells, another k-point moved the value at 300 K by up to 4%, and the recommended 500 eV by about 1% at most. Leaving out the Born charges' forces lowered it by 2 to 6%. VASP's force constants, with our own sum, gave 7% more in one cell. Twice the atoms moved GeSe₂'s by −1 ± 3%.", "cautions": ["Some of these results are doubtful; see the notes after them."], "at_300_k_w_per_m_k": 0.17, "its_standard_error_over_the_cells": 0.005, "by_cell_at_300_k_w_per_m_k": {"1": 0.164, "2": 0.154, "3": 0.191, "4": 0.169, "5": 0.178, "6": 0.166}, "thermal_diffusivity_at_300_k_mm2_per_s": 0.123, "by_temperature_w_per_m_k": {"100 K": 0.157, "150 K": 0.165, "200 K": 0.168, "250 K": 0.17, "300 K": 0.17, "400 K": 0.171, "500 K": 0.172, "600 K": 0.172}, "notes_on_the_results": {"cautions": ["In cells 3 and 5, some interpolated modes away from Γ are imaginary, and are left out.", "In cell 3, halving or doubling the Gaussian changes the value at 100 K by 11%."]}}, "minimum_thermal_conductivity": {"method": "Cahill and Pohl's formula, for comparison, with the speeds of sound from Voigt's averages of VASP's r²SCAN+rVV10 elastic constants. For those a learned potential proposed how the ions follow a strain.", "known_error": "It reads high. For about 35 chalcogenides, the value at 300 K was a median 1.3 times the measured one, and 1.1 to 2.1 for eight in ten. Such cells' Young's moduli average about 14% under the measured ones, so the speeds are probably a little low.", "longitudinal_and_transverse_speeds_km_per_s": [2.36, 1.26], "at_300_k_w_per_m_k": 0.28, "at_high_temperature_w_per_m_k": 0.29}, "thermodynamics": {"method": "Our harmonic sums over the same r²SCAN+rVV10 modes of our DFT code, at constant volume.", "known_error": "They weren't checked against measurements. They leave out anharmonicity, expansion, the glass transition and the configurational entropy.", "heat_capacity_j_per_g_k": {"100 K": 0.21, "150 K": 0.239, "200 K": 0.252, "250 K": 0.259, "300 K": 0.263, "400 K": 0.267, "500 K": 0.269, "600 K": 0.27}, "vibrational_entropy_at_300_k_j_per_k_and_mole_of_atoms": 45.5, "zero_point_energy_mev_per_atom": 21.7}, "vibrations": {"method": "Our sums over the same harmonic r²SCAN+rVV10 modes and Allen–Feldman diffusivities of our DFT code, with the cells pooled. A participation ratio is 1 where all atoms share a mode's energy equally.", "known_error": "They weren't checked against measurements. In four cells of various glasses, VASP's wavenumbers agreed within about 5 cm⁻¹ (root mean square). So small a cell describes the lowest band poorly, and overstates a localised mode's participation ratio.", "columns": ["per cent of the modes", "their mean diffusivity in mm²/s", "per cent of the conductivity at 300 K", "their mean participation ratio at Γ"], "by_wavenumber_per_cm": {"0 to 20": [2.9, 0.499, 12.1, 0.33], "20 to 40": [10.7, 0.267, 24.0, 0.45], "40 to 60": [13.5, 0.195, 22.1, 0.47], "60 to 80": [12.4, 0.149, 15.5, 0.46], "80 to 100": [10.6, 0.114, 10.0, 0.4], "100 to 120": [8.4, 0.075, 5.2, 0.29], "120 to 140": [5.8, 0.051, 2.4, 0.19], "140 to 160": [4.7, 0.042, 1.6, 0.14], "160 to 180": [6.5, 0.04, 2.1, 0.16], "180 to 200": [7.6, 0.043, 2.6, 0.2], "200 to 220": [7.5, 0.03, 1.8, 0.16], "220 to 240": [4.0, 0.013, 0.4, 0.08], "240 to 260": [3.4, 0.003, 0.1, 0.04], "260 to 280": [1.9, 0.003, 0.0, 0.03], "280 to 300": [0.1, 0.0, 0.0, 0.02]}}, "run_times": ["r²SCAN+rVV10 relaxation, perturbation theory and Allen–Feldman sums in our DFT code, 6 runs (100 atoms): 3,420 to 3,891 s each on 16 vCPUs (AMD EPYC)."]}